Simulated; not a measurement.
{"material": "VPt₃ on AlN(0001)", "family": "contacts to nitride semiconductors", "design": {"semiconductor": "AlN", "face": "(0001)", "contact": "VPt3"}, "name": "VPt₃ on AlN(0001)", "semiconductor": "AlN", "semiconductor_face": "(0001)", "contact": "VPt3", "contact_structure": "relaxed from COD 2311011", "contact_space_group": "I4/mmm", "spin": "none, so any magnetic order is left out", "terminating_element": null, "segregated_element": null, "method": "Periodic cells of alternating semiconductor and contact, each with two interfaces and its own orientation of the contact, which takes the strain. The learned potential PET-MAD chose each cell's endings and arrangement. Our DFT code then relaxed all but the semiconductor's middle in r²SCAN (PAW, 480 eV). A barrier joins r²SCAN's Fermi level to the bulk's HSE06 band edges through the electrostatic potential in that middle, with spin–orbit coupling in the valence edge. It is the named face's, and the interface energy is the mean of that face's and the opposite one's. The interface energy is against the bulk semiconductor and the strained contact, whose strain energy is the learned potential's, at the chemical potentials given, which are in the middle of any range that is left free, and against the pure element for any added atoms. That with no reservoir has each cell at the potentials that favour it least, of those that the two crystals allow. A relaxation has settled once its forces are under 0.12 eV/Å and the next step promises under 0.03 eV, or once they are under 0.35 eV/Å and two steps have gained under 0.03 eV.", "check_against_measurements": {"summary": "This method failed its comparison with measurements on such contacts. Against published electron barriers of 13 contacts on GaN and AlN, it was 1.16 eV off (root mean square), though studies of n-type and p-type layers differ by more than that among themselves. Within one study, the difference between two contacts was 1.00 eV off, which is worse than the 0.42 eV of predicting none. AlGaN₂, BN, most compounds and interface energies are unchecked. That comparison came before the search was made to favour stoichiometric faces, and a rerun of most of its cases was still worse than predicting none. The calculated gaps of GaN and AlN are 3.15 and 5.61 eV, against a measured 3.43 (Liu et al., MRS Proceedings) and 6.02 (Physical Review B 82, 075208, 2010). So these values are this method's, and aren't known to be a real contact's.", "properties": {}}, "notes": ["on this polar face the barrier is rough, as the potential's slope in the semiconductor's middle is followed in a straight line to the face", "every interface is clean and at 0 K; the search lets the outer 3 to 4 Å of each crystal mix, which for a reactive metal can take up most or all of the contact, as that may be only 11 Å thick", "the search is short and can miss the lowest arrangement, and the barriers have no image lowering or band bending", "the k-mesh is shifted to leave out the zone's centre, so states at a band's very edge aren't sampled; a negative barrier means that the Fermi level lies in the band, and its size is rough", "VASP supplied the band edges' small steps from the k-mesh to the true extrema, and the spin–orbit shift", "in choosing the cells, any more or less N than a stoichiometric face has was priced at whichever end of the semiconductor's range of chemical potentials favours it least", "the search could add or remove outer atoms, so the element that meets the contact needn't be the one that usually ends this face"], "electron_barrier_eV": 3.57, "hole_barrier_eV": 2.04, "hse06_band_gap_eV": 5.61, "interface_energy_J_per_m2": 1.81, "interface_energy_with_no_reservoir_J_per_m2": 1.88, "values_are": "means over the cells", "cells_without_a_result": 0, "barrier_standard_error_eV": 0.31, "barrier_standard_error_is": "from these cells' scatter", "chemical_potentials_against_the_elements_eV": {"Al": -1.63, "N": -1.63, "V": -0.98, "Pt": -0.33}, "cells": [{"contact_face": "(001)", "contact_strains_percent": [2.3, -1.6], "area_angstrom2": 75.2, "formula": "Al81N81Pt59V20", "electron_barrier_eV": 3.88, "hole_barrier_eV": 1.73, "interface_energy_J_per_m2": 1.8, "rough_electron_barrier_at_the_opposite_face_eV": 2.62, "k_mesh": [6, 2, 1], "largest_force_eV_per_angstrom": 0.11, "relaxation_settled": true, "thickest_mixed_layer_angstrom": 0.0, "contact_atoms": 79, "contact_atoms_over_3.6_angstrom_from_the_semiconductors": 60, "structure_from_the_learned_potential": {"lattice_angstrom": [[0.0, 5.38, 0.0], [-13.977, -2.69, 0.0], [-0.658, -0.662, 38.44]], "species": ["Pt", "Pt", "Pt", "Pt", "Pt", "Pt", "Pt", "Pt", "Pt", "Pt", "V", "V", "V", "Pt", "Pt", "V", "V", "Pt", "Pt", "N", "N", "N", "N", "N", "N", "N", "N", "N", "Al", "Al", "Al", "Al", "Al", "Al", "Al", "Al", "Al", "N", "N", "N", "N", "N", "N", "N", "N", "N", "Al", "Al", "Al", "Al", "Al", "Al", "Al", "Al", "Al", "N", "N", "N", "N", "N", "N", "N", "N", "N", "Al", "Al", "Al", "Al", "Al", "Al", "Al", "Al", "Al", "N", "N", "N", "N", "N", "N", "N", "N", "N", "Al", "Al", "Al", "Al", "Al", "Al", "Al", "Al", "Al", "N", "N", "N", "N", "N", "N", "N", "N", "N", "Al", "Al", "Al", "Al", "Al", "Al", "Al", "Al", "Al", "N", "N", "N", "N", "N", "N", "N", "N", "N", "Al", "Al", "Al", "Al", "Al", "Al", "Al", "Al", "Al", "N", "N", "N", "N", "N", "N", "N", "N", "N", "Al", "Al", "Al", "Al", "Al", "Al", "Al", "Al", "Al", "N", "N", "N", "N", "N", "N", "N", "N", "N", "Al", "Al", "Al", "Al", "Al", "Al", "Al", "Al", "Al", "N", "N", "N", "N", "N", "N", "N", "N", "N", "Al", "Al", "Al", "Al", "Al", "Al", "Al", "Al", "Al", "Pt", "Pt", "Pt", "Pt", "Pt", "Pt", "Pt", "Pt", "Pt", "Pt", "V", "V", "V", "V", "V", "Pt", "Pt", "Pt", "Pt", "Pt", "Pt", "Pt", "Pt", "Pt", "Pt", "Pt", "Pt", "Pt", "Pt", "Pt", "V", "V", "V", "V", "V", "Pt", "Pt", "Pt", "Pt", "Pt", "Pt", "Pt", "Pt", "Pt", "Pt", "Pt", "Pt", "Pt", "Pt", "Pt", "V", "V", "V", "V", "V", "Pt", "Pt", "Pt", "Pt", "Pt"], "cartesian_positions_angstrom": [[-1.981, 4.053, -14.373], [-10.477, -1.328, -14.367], [-1.981, 1.34, -14.364], [-10.477, 1.339, -14.356], [-7.587, -1.351, -14.122], [-7.588, 1.352, -14.114], [-4.87, 4.029, -14.096], [-4.871, 1.353, -14.096], [-13.22, 1.347, -13.861], [-13.213, -1.344, -13.865], [-6.238, -0.007, -12.333], [-11.788, 0.013, -12.276], [-0.646, 0.011, -12.266], [-3.276, 0.002, -12.19], [-9.148, -0.008, -12.188], [-4.004, 2.69, -12.164], [-8.408, 2.697, -12.16], [-1.613, 2.716, -12.101], [-10.798, 2.71, -12.094], [-0.055, -0.007, -10.405], [-12.369, -0.007, -10.406], [-6.212, -0.006, -10.376], [-4.628, 2.685, -10.356], [-7.792, 2.684, -10.35], [-3.109, 0.01, -10.083], [-9.314, 0.01, -10.081], [-1.509, 2.694, -10.026], [-10.912, 2.694, -10.02], [-6.21, 1.79, -9.755], [-13.929, -0.911, -9.717], [-12.47, 1.778, -9.718], [-4.662, -0.889, -9.698], [-7.763, -0.889, -9.694], [-10.864, -0.89, -9.607], [-1.561, 4.488, -9.605], [-3.073, 1.787, -9.591], [-9.349, 1.787, -9.59], [-6.211, 1.791, -7.859], [-13.941, -0.918, -7.808], [-12.46, 1.772, -7.808], [-4.682, 4.472, -7.803], [-7.743, -0.908, -7.801], [-10.88, -0.88, -7.733], [-1.544, 4.499, -7.733], [-3.122, 1.802, -7.729], [-9.301, 1.802, -7.727], [-1.533, 2.684, -7.18], [-10.891, 2.685, -7.18], [-6.212, 0.003, -7.183], [-4.674, 2.692, -7.165], [-7.75, 2.691, -7.164], [-3.119, -0.006, -7.163], [-9.306, -0.006, -7.162], [-12.43, 0.002, -7.148], [-13.971, -2.689, -7.147], [-12.428, 0.004, -5.267], [-9.31, -0.008, -5.276], [-10.878, 2.683, -5.286], [-6.211, 0.009, -5.294], [-7.753, 2.691, -5.281], [-3.115, -0.007, -5.276], [-4.67, 2.691, -5.282], [0.003, 0.004, -5.267], [-1.546, 2.683, -5.286], [0.0, 1.794, -4.665], [-10.871, -0.901, -4.678], [-12.424, 1.794, -4.665], [-7.76, -0.895, -4.672], [-9.318, 1.792, -4.682], [-4.664, 4.484, -4.672], [-6.212, 1.793, -4.665], [-1.554, 4.479, -4.678], [-3.106, 1.792, -4.682], [0.0, 1.793, -2.781], [-10.871, -0.897, -2.781], [-12.424, 1.793, -2.781], [-7.765, -0.897, -2.781], [-9.318, 1.793, -2.781], [-4.659, 4.483, -2.781], [-6.212, 1.793, -2.781], [-1.553, 4.483, -2.781], [-3.106, 1.793, -2.781], [-12.424, 0.0, -2.193], [-9.318, 0.0, -2.193], [-10.871, 2.69, -2.193], [-6.212, 0.0, -2.193], [-7.765, 2.69, -2.193], [-3.106, 0.0, -2.193], [-4.659, 2.69, -2.193], [0.0, 0.0, -2.193], [-1.553, 2.69, -2.193], [-12.424, 0.0, -0.294], [-9.318, 0.0, -0.294], [-10.871, 2.69, -0.294], [-6.212, 0.0, -0.294], [-7.765, 2.69, -0.294], [-3.106, 0.0, -0.294], [-4.659, 2.69, -0.294], [0.0, 0.0, -0.294], [-1.553, 2.69, -0.294], [0.0, 1.793, 0.294], [-10.871, -0.897, 0.294], [-12.424, 1.793, 0.294], [-7.765, -0.897, 0.294], [-9.318, 1.793, 0.294], [-4.659, 4.483, 0.294], [-6.212, 1.793, 0.294], [-1.553, 4.483, 0.294], [-3.106, 1.793, 0.294], [0.0, 1.793, 2.193], [-10.871, -0.897, 2.193], [-12.424, 1.793, 2.193], [-7.765, -0.897, 2.193], [-9.318, 1.793, 2.193], [-4.659, 4.483, 2.193], [-6.212, 1.793, 2.193], [-1.553, 4.483, 2.193], [-3.106, 1.793, 2.193], [-12.424, 0.0, 2.781], [-9.318, 0.0, 2.781], [-10.871, 2.69, 2.781], [-6.212, 0.0, 2.781], [-7.765, 2.69, 2.781], [-3.106, 0.0, 2.781], [-4.659, 2.69, 2.781], [0.0, 0.0, 2.781], [-1.553, 2.69, 2.781], [-12.424, -0.0, 4.688], [-9.317, 0.001, 4.685], [-10.87, 2.69, 4.684], [-6.213, -0.0, 4.685], [-7.766, 2.69, 4.683], [-3.104, 0.0, 4.683], [-4.658, 2.69, 4.686], [-0.001, 0.0, 4.683], [-1.554, 2.691, 4.686], [-0.003, 1.792, 5.27], [-10.868, -0.897, 5.269], [-12.424, 1.797, 5.267], [-7.766, -0.898, 5.27], [-9.318, 1.794, 5.271], [-4.657, 4.485, 5.266], [-6.215, 1.795, 5.266], [-1.553, 4.484, 5.272], [-3.105, 1.791, 5.27], [-12.424, 1.801, 7.172], [-6.217, 1.796, 7.172], [-4.654, -0.893, 7.172], [-10.867, -0.898, 7.176], [-0.004, 1.791, 7.177], [-3.103, 1.791, 7.178], [-7.768, -0.898, 7.178], [-9.318, 1.796, 7.179], [-1.553, 4.486, 7.18], [-12.424, 0.005, 7.732], [-4.659, 2.691, 7.737], [-6.212, 0.001, 7.742], [-1.554, 2.695, 7.757], [-9.317, 0.005, 7.758], [-10.871, 2.688, 7.762], [-7.768, 2.69, 7.765], [-0.0, 5.378, 7.766], [-3.104, -0.0, 7.767], [-12.425, 0.002, 9.633], [-4.657, 2.687, 9.646], [-6.216, -0.003, 9.654], [-1.551, 2.695, 9.677], [-9.322, 0.005, 9.68], [-10.874, 2.684, 9.69], [-7.758, 2.685, 9.695], [-13.973, 2.684, 9.698], [-3.115, -0.007, 9.7], [-10.888, -0.876, 10.26], [-13.964, -0.874, 10.262], [-6.195, 1.789, 10.281], [-3.115, 1.814, 10.286], [-4.676, 4.472, 10.291], [-7.759, -0.879, 10.296], [-12.423, 1.765, 10.328], [-9.325, 1.794, 10.362], [-1.549, 4.481, 10.372], [-13.878, 0.743, 12.543], [-11.08, 0.748, 12.545], [-2.704, 3.418, 12.571], [-8.269, 0.723, 12.576], [-5.478, 3.42, 12.582], [-5.504, 0.73, 12.584], [-8.312, 3.416, 12.594], [-2.656, 0.731, 12.594], [-11.052, -1.946, 12.607], [-13.898, -1.948, 12.611], [-1.305, 2.036, 14.444], [-9.663, -0.657, 14.446], [-6.909, 2.023, 14.476], [-4.067, -0.665, 14.471], [-12.479, 2.029, 14.478], [-12.477, -0.62, 14.461], [-4.103, 2.038, 14.471], [-6.876, -0.654, 14.482], [-9.686, 2.028, 14.488], [-1.288, 4.718, 14.493], [-5.486, 0.683, 16.444], [-2.698, 3.377, 16.436], [-11.08, 0.687, 16.437], [-8.287, 3.377, 16.443], [-13.87, -1.998, 16.439], [-5.482, 3.373, 16.445], [-2.695, 0.688, 16.434], [-11.079, -1.999, 16.429], [-8.284, 0.685, 16.446], [-13.87, 0.688, 16.448], [-9.688, 2.035, 18.393], [-6.882, -0.659, 18.38], [-1.305, 4.725, 18.377], [-12.46, -0.656, 18.38], [-4.081, 2.032, 18.397], [-6.886, 2.035, 18.384], [-4.07, -0.654, 18.4], [-12.447, 2.04, 18.386], [-9.701, -0.655, 18.398], [-1.326, 2.036, 18.387], [-8.278, 0.685, 20.337], [-5.491, 3.378, 20.337], [-13.875, 0.69, 20.296], [-11.084, -1.999, 20.384], [-2.686, 0.686, 20.386], [-8.278, 3.379, 20.339], [-5.491, 0.684, 20.336], [-13.873, -2.0, 20.298], [-11.085, 0.686, 20.382], [-2.687, 3.38, 20.388], [-12.484, 2.034, 22.276], [-9.649, -0.657, 22.276], [-4.114, -0.657, 22.275], [-1.276, 2.034, 22.277], [-6.882, 2.029, 22.311], [-9.6, 2.031, 22.303], [-6.878, -0.658, 22.311], [-1.095, 4.728, 22.336], [-12.67, -0.651, 22.334], [-4.184, 2.031, 22.309]]}, "structure_relaxed_in_r2scan": {"lattice_angstrom": [[0.0, 5.38, 0.0], [-13.977, -2.69, 0.0], [-0.671, -0.633, 38.395]], "species": ["Pt", "Pt", "Pt", "Pt", "Pt", "Pt", "Pt", "Pt", "Pt", "Pt", "V", "V", "V", "Pt", "Pt", "V", "V", "Pt", "Pt", "N", "N", "N", "N", "N", "N", "N", "N", "N", "Al", "Al", "Al", "Al", "Al", "Al", "Al", "Al", "Al", "N", "N", "N", "N", "N", "N", "N", "N", "N", "Al", "Al", "Al", "Al", "Al", "Al", "Al", "Al", "Al", "N", "N", "N", "N", "N", "N", "N", "N", "N", "Al", "Al", "Al", "Al", "Al", "Al", "Al", "Al", "Al", "N", "N", "N", "N", "N", "N", "N", "N", "N", "Al", "Al", "Al", "Al", "Al", "Al", "Al", "Al", "Al", "N", "N", "N", "N", "N", "N", "N", "N", "N", "Al", "Al", "Al", "Al", "Al", "Al", "Al", "Al", "Al", "N", "N", "N", "N", "N", "N", "N", "N", "N", "Al", "Al", "Al", "Al", "Al", "Al", "Al", "Al", "Al", "N", "N", "N", "N", "N", "N", "N", "N", "N", "Al", "Al", "Al", "Al", "Al", "Al", "Al", "Al", "Al", "N", "N", "N", "N", "N", "N", "N", "N", "N", "Al", "Al", "Al", "Al", "Al", "Al", "Al", "Al", "Al", "N", "N", "N", "N", "N", "N", "N", "N", "N", "Al", "Al", "Al", "Al", "Al", "Al", "Al", "Al", "Al", "Pt", "Pt", "Pt", "Pt", "Pt", "Pt", "Pt", "Pt", "Pt", "Pt", "V", "V", "V", "V", "V", "Pt", "Pt", "Pt", "Pt", "Pt", "Pt", "Pt", "Pt", "Pt", "Pt", "Pt", "Pt", "Pt", "Pt", "Pt", "V", "V", "V", "V", "V", "Pt", "Pt", "Pt", "Pt", "Pt", "Pt", "Pt", "Pt", "Pt", "Pt", "Pt", "Pt", "Pt", "Pt", "Pt", "V", "V", "V", "V", "V", "Pt", "Pt", "Pt", "Pt", "Pt"], "cartesian_positions_angstrom": [[-1.997, 4.087, -14.298], [-10.431, -1.294, -14.295], [-1.998, 1.361, -14.292], [-10.429, 1.359, -14.293], [-7.571, -1.33, -14.039], [-7.567, 1.397, -14.012], [-4.86, 4.05, -14.035], [-4.862, 1.396, -14.01], [-13.203, 1.372, -13.82], [-13.203, -1.318, -13.819], [-6.217, 0.001, -12.354], [-11.776, 0.023, -12.227], [-0.652, 0.022, -12.225], [-3.255, 0.04, -12.171], [-9.168, 0.04, -12.171], [-3.828, 2.736, -12.173], [-8.596, 2.738, -12.171], [-1.415, 2.736, -12.065], [-11.008, 2.73, -12.065], [-0.064, -0.005, -10.341], [-12.361, -0.005, -10.341], [-6.213, -0.003, -10.394], [-4.591, 2.694, -10.384], [-7.833, 2.694, -10.383], [-3.1, 0.014, -10.071], [-9.325, 0.014, -10.072], [-1.498, 2.697, -9.986], [-10.927, 2.697, -9.986], [-6.212, 1.809, -9.808], [-13.918, -0.915, -9.696], [-12.484, 1.774, -9.696], [-4.655, -0.887, -9.725], [-7.77, -0.886, -9.724], [-10.865, -0.891, -9.588], [-1.56, 4.489, -9.587], [-3.065, 1.788, -9.594], [-9.36, 1.788, -9.594], [-6.212, 1.797, -7.877], [-13.94, -0.92, -7.768], [-12.462, 1.77, -7.768], [-4.681, 4.472, -7.808], [-7.743, -0.907, -7.807], [-10.874, -0.88, -7.703], [-1.55, 4.5, -7.703], [-3.123, 1.802, -7.716], [-9.301, 1.802, -7.716], [-1.533, 2.683, -7.18], [-10.892, 2.683, -7.18], [-6.212, 0.008, -7.21], [-4.678, 2.694, -7.182], [-7.746, 2.694, -7.182], [-3.125, -0.005, -7.169], [-9.299, -0.005, -7.169], [-12.428, -0.001, -7.137], [-13.973, -2.69, -7.137], [-12.426, 0.002, -5.25], [-9.305, -0.006, -5.271], [-10.875, 2.683, -5.274], [-6.212, 0.012, -5.301], [-7.751, 2.693, -5.284], [-3.119, -0.006, -5.27], [-4.673, 2.693, -5.284], [0.002, 0.002, -5.25], [-1.549, 2.683, -5.274], [-0.001, 1.794, -4.667], [-10.867, -0.901, -4.682], [-12.423, 1.793, -4.667], [-7.757, -0.895, -4.681], [-9.315, 1.793, -4.689], [-4.667, 4.485, -4.681], [-6.212, 1.794, -4.674], [-1.557, 4.479, -4.682], [-3.109, 1.793, -4.688], [0.0, 1.793, -2.781], [-10.871, -0.897, -2.781], [-12.424, 1.793, -2.781], [-7.765, -0.897, -2.781], [-9.318, 1.793, -2.781], [-4.659, 4.483, -2.781], [-6.212, 1.793, -2.781], [-1.553, 4.483, -2.781], [-3.106, 1.793, -2.781], [-12.424, 0.0, -2.193], [-9.318, 0.0, -2.193], [-10.871, 2.69, -2.193], [-6.212, 0.0, -2.193], [-7.765, 2.69, -2.193], [-3.106, 0.0, -2.193], [-4.659, 2.69, -2.193], [0.0, 0.0, -2.193], [-1.553, 2.69, -2.193], [-12.424, 0.0, -0.294], [-9.318, 0.0, -0.294], [-10.871, 2.69, -0.294], [-6.212, 0.0, -0.294], [-7.765, 2.69, -0.294], [-3.106, 0.0, -0.294], [-4.659, 2.69, -0.294], [0.0, 0.0, -0.294], [-1.553, 2.69, -0.294], [0.0, 1.793, 0.294], [-10.871, -0.897, 0.294], [-12.424, 1.793, 0.294], [-7.765, -0.897, 0.294], [-9.318, 1.793, 0.294], [-4.659, 4.483, 0.294], [-6.212, 1.793, 0.294], [-1.553, 4.483, 0.294], [-3.106, 1.793, 0.294], [0.0, 1.793, 2.193], [-10.871, -0.897, 2.193], [-12.424, 1.793, 2.193], [-7.765, -0.897, 2.193], [-9.318, 1.793, 2.193], [-4.659, 4.483, 2.193], [-6.212, 1.793, 2.193], [-1.553, 4.483, 2.193], [-3.106, 1.793, 2.193], [-12.424, 0.0, 2.781], [-9.318, 0.0, 2.781], [-10.871, 2.69, 2.781], [-6.212, 0.0, 2.781], [-7.765, 2.69, 2.781], [-3.106, 0.0, 2.781], [-4.659, 2.69, 2.781], [0.0, 0.0, 2.781], [-1.553, 2.69, 2.781], [-12.424, -0.014, 4.675], [-9.317, -0.014, 4.674], [-10.871, 2.675, 4.672], [-6.211, -0.014, 4.674], [-7.765, 2.676, 4.672], [-3.106, -0.014, 4.672], [-4.659, 2.676, 4.675], [-0.0, -0.015, 4.672], [-1.554, 2.676, 4.674], [-0.001, 1.775, 5.271], [-10.87, -0.915, 5.271], [-12.424, 1.78, 5.274], [-7.764, -0.913, 5.274], [-9.318, 1.779, 5.274], [-4.657, 4.468, 5.274], [-6.213, 1.778, 5.274], [-1.553, 4.469, 5.274], [-3.106, 1.776, 5.273], [-12.424, 1.767, 7.166], [-6.215, 1.764, 7.166], [-4.656, -0.926, 7.167], [-10.869, -0.932, 7.161], [-0.002, 1.758, 7.161], [-3.106, 1.76, 7.165], [-7.765, -0.928, 7.165], [-9.318, 1.767, 7.167], [-1.553, 4.458, 7.166], [-12.424, -0.033, 7.747], [-4.659, 2.657, 7.762], [-6.212, -0.033, 7.764], [-1.553, 2.662, 7.756], [-9.319, -0.028, 7.758], [-10.871, 2.656, 7.777], [-7.766, 2.658, 7.776], [-0.001, 5.346, 7.777], [-3.104, -0.033, 7.778], [-12.424, -0.058, 9.627], [-4.652, 2.634, 9.65], [-6.219, -0.056, 9.655], [-1.546, 2.645, 9.638], [-9.329, -0.046, 9.642], [-10.871, 2.636, 9.683], [-7.756, 2.64, 9.678], [-13.975, 2.638, 9.683], [-3.113, -0.052, 9.683], [-10.879, -0.925, 10.274], [-13.972, -0.92, 10.27], [-6.198, 1.737, 10.302], [-3.095, 1.767, 10.286], [-4.673, 4.421, 10.309], [-7.778, -0.925, 10.292], [-12.424, 1.709, 10.323], [-9.315, 1.734, 10.342], [-1.552, 4.42, 10.351], [-13.885, 0.807, 12.568], [-11.077, 0.813, 12.589], [-2.687, 3.481, 12.591], [-8.284, 0.789, 12.59], [-5.462, 3.524, 12.658], [-5.522, 0.833, 12.666], [-8.3, 3.487, 12.638], [-2.667, 0.797, 12.642], [-11.042, -1.869, 12.674], [-13.908, -1.877, 12.665], [-1.301, 2.108, 14.472], [-9.662, -0.583, 14.476], [-6.905, 2.101, 14.491], [-4.079, -0.588, 14.494], [-12.485, 2.101, 14.494], [-12.493, -0.53, 14.504], [-4.073, 2.128, 14.521], [-6.906, -0.565, 14.54], [-9.668, 2.093, 14.533], [-1.285, 4.781, 14.542], [-5.473, 0.753, 16.479], [-2.693, 3.447, 16.483], [-11.074, 0.755, 16.474], [-8.298, 3.447, 16.492], [-13.869, -1.93, 16.486], [-5.483, 3.442, 16.481], [-2.691, 0.758, 16.476], [-11.084, -1.933, 16.455], [-8.294, 0.757, 16.503], [-13.875, 0.757, 16.508], [-9.697, 2.098, 18.4], [-6.88, -0.597, 18.388], [-1.301, 4.786, 18.392], [-12.465, -0.594, 18.394], [-4.083, 2.096, 18.401], [-6.88, 2.097, 18.407], [-4.065, -0.595, 18.425], [-12.429, 2.1, 18.425], [-9.717, -0.6, 18.427], [-1.337, 2.093, 18.428], [-8.272, 0.745, 20.348], [-5.499, 3.438, 20.356], [-13.872, 0.748, 20.32], [-11.083, -1.94, 20.429], [-2.689, 0.744, 20.424], [-8.272, 3.438, 20.355], [-5.501, 0.745, 20.351], [-13.874, -1.942, 20.323], [-11.086, 0.743, 20.423], [-2.69, 3.44, 20.426], [-12.455, 2.09, 22.279], [-9.674, -0.6, 22.251], [-4.097, -0.6, 22.253], [-1.317, 2.09, 22.273], [-6.887, 2.091, 22.283], [-9.564, 2.083, 22.327], [-6.884, -0.591, 22.331], [-1.066, 4.781, 22.373], [-12.707, -0.6, 22.375], [-4.211, 2.085, 22.329]]}}, {"contact_face": "(112)", "contact_strains_percent": [-1.6, -2.4], "area_angstrom2": 50.1, "formula": "Al54N54Pt34V12", "electron_barrier_eV": 3.26, "hole_barrier_eV": 2.34, "interface_energy_J_per_m2": 1.81, "rough_electron_barrier_at_the_opposite_face_eV": 3.21, "k_mesh": [6, 4, 1], "largest_force_eV_per_angstrom": 0.105, "relaxation_settled": true, "thickest_mixed_layer_angstrom": 0.0, "contact_atoms": 46, "contact_atoms_over_3.6_angstrom_from_the_semiconductors": 32, "structure_from_the_learned_potential": {"lattice_angstrom": [[0.0, 5.38, 0.0], [-9.318, 0.0, 0.0], [3.646, -1.005, 36.327]], "species": ["V", "V", "Pt", "Pt", "Pt", "Pt", "Pt", "Pt", "Pt", "Pt", "Pt", "Pt", "V", "V", "N", "N", "N", "N", "N", "N", "Al", "Al", "Al", "Al", "Al", "Al", "N", "N", "N", "N", "N", "N", "Al", "Al", "Al", "Al", "Al", "Al", "N", "N", "N", "N", "N", "N", "Al", "Al", "Al", "Al", "Al", "Al", "N", "N", "N", "N", "N", "N", "Al", "Al", "Al", "Al", "Al", "Al", "N", "N", "N", "N", "N", "N", "Al", "Al", "Al", "Al", "Al", "Al", "N", "N", "N", "N", "N", "N", "Al", "Al", "Al", "Al", "Al", "Al", "N", "N", "N", "N", "N", "N", "Al", "Al", "Al", "Al", "Al", "Al", "N", "N", "N", "N", "N", "N", "Al", "Al", "Al", "Al", "Al", "Al", "N", "N", "N", "N", "N", "N", "Al", "Al", "Al", "Al", "Al", "Al", "Pt", "Pt", "Pt", "Pt", "Pt", "Pt", "Pt", "V", "Pt", "Pt", "Pt", "Pt", "V", "V", "V", "Pt", "V", "V", "Pt", "Pt", "Pt", "Pt", "Pt", "Pt", "V", "V", "Pt", "Pt", "Pt", "Pt", "Pt", "Pt"], "cartesian_positions_angstrom": [[-3.836, 1.057, -14.522], [-8.476, 1.004, -14.429], [-3.852, 3.761, -14.486], [-8.524, 3.688, -14.429], [-6.132, 2.312, -14.473], [-1.492, 5.055, -14.456], [-1.498, 2.298, -14.384], [-6.216, 5.033, -14.382], [-3.338, 5.294, -12.252], [-9.376, 5.096, -12.224], [-7.572, 2.34, -12.232], [-4.526, 2.595, -12.21], [-1.886, 3.233, -12.193], [-5.961, 0.489, -12.14], [-1.572, 2.718, -10.371], [-6.192, 0.0, -10.327], [-9.316, 5.373, -10.181], [-7.769, 2.665, -10.17], [-3.1, 0.009, -10.136], [-4.658, 2.679, -10.111], [-0.014, 1.794, -9.718], [-7.764, 4.47, -9.708], [-3.103, 1.794, -9.658], [-4.643, 4.478, -9.649], [-1.548, 4.503, -9.632], [-6.218, 1.802, -9.614], [-0.02, 1.797, -7.805], [-7.751, 4.485, -7.8], [-3.088, 1.799, -7.762], [-4.67, 4.487, -7.758], [-1.551, 4.47, -7.76], [-6.214, 1.778, -7.746], [-9.31, 0.003, -7.189], [-7.778, 2.69, -7.187], [-3.107, 0.0, -7.169], [-4.654, 2.687, -7.167], [-1.548, 2.686, -7.151], [-6.217, 5.37, -7.15], [-6.215, 5.376, -5.264], [-7.77, 2.69, -5.287], [-3.106, 5.378, -5.275], [-4.658, 2.687, -5.274], [0.003, 0.001, -5.288], [-1.55, 2.689, -5.265], [-7.768, 4.48, -4.677], [0.002, 1.791, -4.677], [-4.658, 4.48, -4.675], [-6.215, 1.794, -4.68], [-1.551, 4.485, -4.679], [-3.106, 1.792, -4.675], [-7.765, 4.483, -2.781], [0.0, 1.793, -2.781], [-4.659, 4.483, -2.781], [-6.212, 1.793, -2.781], [-1.553, 4.483, -2.781], [-3.106, 1.793, -2.781], [-6.212, 5.38, -2.193], [-7.765, 2.69, -2.193], [-3.106, 5.38, -2.193], [-4.659, 2.69, -2.193], [0.0, 0.0, -2.193], [-1.553, 2.69, -2.193], [-6.212, 5.38, -0.294], [-7.765, 2.69, -0.294], [-3.106, 5.38, -0.294], [-4.659, 2.69, -0.294], [0.0, 0.0, -0.294], [-1.553, 2.69, -0.294], [-7.765, 4.483, 0.294], [0.0, 1.793, 0.294], [-4.659, 4.483, 0.294], [-6.212, 1.793, 0.294], [-1.553, 4.483, 0.294], [-3.106, 1.793, 0.294], [-7.765, 4.483, 2.193], [0.0, 1.793, 2.193], [-4.659, 4.483, 2.193], [-6.212, 1.793, 2.193], [-1.553, 4.483, 2.193], [-3.106, 1.793, 2.193], [-6.212, 5.38, 2.781], [-7.765, 2.69, 2.781], [-3.106, 5.38, 2.781], [-4.659, 2.69, 2.781], [0.0, 0.0, 2.781], [-1.553, 2.69, 2.781], [-6.211, 5.38, 4.688], [-7.765, 2.691, 4.679], [-3.105, 5.38, 4.68], [-4.659, 2.69, 4.69], [-0.001, -0.0, 4.689], [-1.553, 2.691, 4.69], [-7.764, 4.48, 5.268], [0.004, 1.796, 5.266], [-4.654, 4.486, 5.268], [-6.217, 1.796, 5.267], [-1.558, 4.487, 5.271], [-3.105, 1.788, 5.268], [-9.309, 1.801, 7.171], [-6.223, 1.799, 7.173], [-7.763, 4.478, 7.176], [-3.104, 1.782, 7.178], [-4.648, 4.489, 7.177], [-1.562, 4.492, 7.183], [-1.55, 2.69, 7.737], [-4.661, 2.688, 7.73], [-9.315, 0.007, 7.739], [-6.209, 0.003, 7.738], [-7.768, 2.694, 7.778], [-3.108, 0.001, 7.786], [-4.665, 2.681, 9.619], [-1.549, 2.688, 9.632], [-9.31, 0.008, 9.637], [-6.199, 0.005, 9.642], [-7.768, 2.7, 9.738], [-3.111, 5.378, 9.776], [-1.514, 4.463, 10.269], [-3.107, 1.838, 10.275], [-4.688, 4.438, 10.287], [-7.754, 4.525, 10.279], [-6.195, 1.791, 10.277], [-0.022, 1.78, 10.314], [-0.95, 1.384, 12.646], [-3.205, 2.74, 12.646], [-5.501, 4.108, 12.654], [-7.892, 0.026, 12.649], [-0.95, 4.133, 12.684], [-5.503, 1.382, 12.716], [-7.92, 2.702, 12.852], [-3.22, 0.04, 12.932], [-2.429, 1.394, 15.069], [-2.433, 4.074, 15.079], [-4.761, 0.076, 15.051], [-7.062, 4.006, 15.081], [-7.045, 1.346, 14.941], [-0.13, 2.752, 14.984], [-4.727, 2.767, 14.961], [-9.288, 0.124, 15.116], [-3.268, 0.011, 17.316], [-7.903, -0.028, 17.324], [-7.925, 2.6, 17.17], [-3.256, 2.71, 17.311], [-5.595, 1.347, 17.274], [-0.951, 1.338, 17.369], [-5.596, 4.041, 17.332], [-0.899, 4.043, 17.342], [-1.673, 2.675, 19.569], [-6.336, 2.702, 19.632], [-6.341, 0.036, 19.608], [-1.69, -0.024, 19.634], [-4.034, 4.038, 19.578], [-8.656, 4.027, 19.57], [-4.017, 1.367, 19.594], [-8.664, 1.363, 19.572]]}, "structure_relaxed_in_r2scan": {"lattice_angstrom": [[0.0, 5.38, 0.0], [-9.318, 0.0, 0.0], [3.693, -0.93, 36.303]], "species": ["V", "V", "Pt", "Pt", "Pt", "Pt", "Pt", "Pt", "Pt", "Pt", "Pt", "Pt", "V", "V", "N", "N", "N", "N", "N", "N", "Al", "Al", "Al", "Al", "Al", "Al", "N", "N", "N", "N", "N", "N", "Al", "Al", "Al", "Al", "Al", "Al", "N", "N", "N", "N", "N", "N", "Al", "Al", "Al", "Al", "Al", "Al", "N", "N", "N", "N", "N", "N", "Al", "Al", "Al", "Al", "Al", "Al", "N", "N", "N", "N", "N", "N", "Al", "Al", "Al", "Al", "Al", "Al", "N", "N", "N", "N", "N", "N", "Al", "Al", "Al", "Al", "Al", "Al", "N", "N", "N", "N", "N", "N", "Al", "Al", "Al", "Al", "Al", "Al", "N", "N", "N", "N", "N", "N", "Al", "Al", "Al", "Al", "Al", "Al", "N", "N", "N", "N", "N", "N", "Al", "Al", "Al", "Al", "Al", "Al", "Pt", "Pt", "Pt", "Pt", "Pt", "Pt", "Pt", "V", "Pt", "Pt", "Pt", "Pt", "V", "V", "V", "Pt", "V", "V", "Pt", "Pt", "Pt", "Pt", "Pt", "Pt", "V", "V", "Pt", "Pt", "Pt", "Pt", "Pt", "Pt"], "cartesian_positions_angstrom": [[-3.834, 0.999, -14.52], [-8.484, 0.895, -14.423], [-3.858, 3.652, -14.516], [-8.523, 3.638, -14.38], [-6.158, 2.246, -14.449], [-1.524, 4.972, -14.46], [-1.488, 2.219, -14.358], [-6.195, 4.975, -14.279], [-3.28, 5.284, -12.251], [-9.411, 5.167, -12.238], [-7.62, 2.241, -12.229], [-4.484, 2.568, -12.21], [-1.887, 3.217, -12.21], [-5.918, 0.508, -12.124], [-1.573, 2.743, -10.363], [-6.184, 0.016, -10.31], [-9.313, 5.386, -10.164], [-7.774, 2.668, -10.169], [-3.103, 0.024, -10.116], [-4.663, 2.695, -10.104], [-0.021, 1.806, -9.714], [-7.763, 4.479, -9.719], [-3.103, 1.812, -9.664], [-4.64, 4.49, -9.649], [-1.548, 4.52, -9.637], [-6.222, 1.818, -9.615], [-0.021, 1.805, -7.785], [-7.749, 4.488, -7.789], [-3.087, 1.806, -7.752], [-4.67, 4.492, -7.745], [-1.55, 4.476, -7.745], [-6.213, 1.784, -7.731], [-9.308, 0.008, -7.195], [-7.777, 2.696, -7.19], [-3.105, 0.008, -7.175], [-4.653, 2.693, -7.171], [-1.549, 2.693, -7.15], [-6.216, 5.375, -7.152], [-6.214, 5.378, -5.258], [-7.769, 2.694, -5.28], [-3.105, 5.383, -5.271], [-4.657, 2.691, -5.268], [0.004, 0.005, -5.283], [-1.55, 2.692, -5.257], [-7.768, 4.483, -4.682], [0.003, 1.794, -4.682], [-4.657, 4.484, -4.681], [-6.214, 1.797, -4.686], [-1.55, 4.488, -4.685], [-3.106, 1.794, -4.68], [-7.765, 4.483, -2.781], [0.0, 1.793, -2.781], [-4.659, 4.483, -2.781], [-6.212, 1.793, -2.781], [-1.553, 4.483, -2.781], [-3.106, 1.793, -2.781], [-6.212, 5.38, -2.193], [-7.765, 2.69, -2.193], [-3.106, 5.38, -2.193], [-4.659, 2.69, -2.193], [0.0, 0.0, -2.193], [-1.553, 2.69, -2.193], [-6.212, 5.38, -0.294], [-7.765, 2.69, -0.294], [-3.106, 5.38, -0.294], [-4.659, 2.69, -0.294], [0.0, 0.0, -0.294], [-1.553, 2.69, -0.294], [-7.765, 4.483, 0.294], [0.0, 1.793, 0.294], [-4.659, 4.483, 0.294], [-6.212, 1.793, 0.294], [-1.553, 4.483, 0.294], [-3.106, 1.793, 0.294], [-7.765, 4.483, 2.193], [0.0, 1.793, 2.193], [-4.659, 4.483, 2.193], [-6.212, 1.793, 2.193], [-1.553, 4.483, 2.193], [-3.106, 1.793, 2.193], [-6.212, 5.38, 2.781], [-7.765, 2.69, 2.781], [-3.106, 5.38, 2.781], [-4.659, 2.69, 2.781], [0.0, 0.0, 2.781], [-1.553, 2.69, 2.781], [-6.214, 5.382, 4.682], [-7.768, 2.693, 4.671], [-3.109, 5.382, 4.673], [-4.662, 2.692, 4.684], [-0.003, 0.002, 4.682], [-1.557, 2.693, 4.683], [-7.768, 4.481, 5.271], [0.002, 1.799, 5.269], [-4.657, 4.489, 5.272], [-6.221, 1.798, 5.269], [-1.562, 4.49, 5.272], [-3.109, 1.789, 5.272], [-9.313, 1.806, 7.163], [-6.231, 1.803, 7.164], [-7.77, 4.478, 7.168], [-3.112, 1.784, 7.172], [-4.655, 4.494, 7.173], [-1.569, 4.497, 7.172], [-1.557, 2.695, 7.74], [-4.67, 2.691, 7.74], [-9.321, 0.01, 7.744], [-6.218, 0.008, 7.747], [-7.772, 2.696, 7.795], [-3.114, 0.004, 7.805], [-4.677, 2.686, 9.614], [-1.558, 2.699, 9.614], [-9.32, 0.015, 9.623], [-6.217, 0.013, 9.63], [-7.776, 2.704, 9.742], [-3.119, 5.382, 9.773], [-1.515, 4.468, 10.282], [-3.113, 1.85, 10.273], [-4.709, 4.448, 10.284], [-7.768, 4.536, 10.285], [-6.197, 1.789, 10.3], [-0.043, 1.785, 10.303], [-0.929, 1.368, 12.642], [-3.191, 2.704, 12.642], [-5.474, 4.094, 12.666], [-7.885, -0.014, 12.688], [-0.938, 4.105, 12.69], [-5.498, 1.375, 12.74], [-7.905, 2.671, 12.903], [-3.203, 0.03, 12.958], [-2.435, 1.357, 15.073], [-2.432, 4.044, 15.068], [-4.748, 0.047, 15.051], [-7.055, 4.011, 15.118], [-7.028, 1.326, 14.958], [-0.14, 2.726, 15.04], [-4.707, 2.76, 15.006], [-9.287, 0.101, 15.109], [-3.267, -0.008, 17.293], [-7.892, -0.034, 17.334], [-7.92, 2.583, 17.154], [-3.246, 2.695, 17.321], [-5.597, 1.332, 17.271], [-0.947, 1.327, 17.367], [-5.584, 4.021, 17.357], [-0.891, 4.026, 17.329], [-1.634, 2.671, 19.595], [-6.286, 2.67, 19.683], [-6.294, 0.042, 19.614], [-1.651, -0.065, 19.66], [-4.0, 4.028, 19.602], [-8.604, 4.019, 19.531], [-3.961, 1.358, 19.577], [-8.633, 1.338, 19.536]]}}], "notes_on_the_results": {"notes": ["the search could add or remove atoms at the chemical potentials given, as if from a reservoir, and the interface energy includes what that gained; had the two crystals been their only source, with pure elements left over, the same cells would give 1.88 J/m², or less if those elements reacted in turn"]}, "run_times": ["structure search with the learned potential PET-MAD, 3 runs (134 to 241 atoms): 619 to 1,698 s each on 16 vCPUs (AMD EPYC, Intel Xeon).", "r²SCAN relaxation in our DFT code, 2 runs (154 to 241 atoms): 315 to 1,145 s each on 16 vCPUs (Intel Xeon).", "r²SCAN single point in our DFT code (241 atoms): 7,594 s on 16 vCPUs (Intel Xeon).", "r²SCAN single point in our DFT code (154 atoms): 300 s on 16 vCPUs (Intel Xeon)."]}